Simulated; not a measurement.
{"material": "amorphous Zn₄₆Ga₃₄Hf₂₀ oxide", "family": "amorphous oxide semiconductors", "design": {"base": "Zn", "second": "Ga", "second_percent": 34, "third": "Hf", "third_percent": 20, "fourth": null, "fourth_percent": 0}, "nominal_atomic_percent": {"Ga": 14.35, "Hf": 8.44, "O": 57.81, "Zn": 19.41}, "method": "One cell of this glass, which learned potentials quenched from the melt and DFT then relaxed. One cell's values scatter about the glass's. Springs kept the hot anions from pairing. So fast a quench leaves more disorder than a real glass has, and the composition may really crystallise or unmix. VASP then calculated the cells in r²SCAN+rVV10 at one k-point, without spin. A cell counts as relaxed if no force is over 0.15 eV/Å. A learned potential proposes how the ions follow a strain or a field, and directions in which it slides are pinned. That can leave one cell's modulus a fifth too high. The moduli are Voigt's averages, an upper bound. Neighbours are counted within 1.32 times the cation's usual distance to its three nearest anions, and their means are over the cations. The mean bond length averages each kind of bond's median. The formation energy is from the elements' crystals and molecules, whose runs had their own cutoff and k-meshes, with no correction. The electrons' responses are plain r²SCAN's. The spectrum is of independent electrons on a finer mesh, with the empty bands raised by HSE06's shift. Tauc's line is fitted where α is 30,000 to 200,000 per cm, and no gap is given where it ends well below the cells' lowest transitions. The index is at 633 nm, from ε∞ in a finite field, with that spectrum's dispersion.", "check_against_measurements": {"summary": "Against measurements on dense films and bulk glasses of oxides and oxynitrides, this method's mean error, and its root-mean-square error in a change, were: density 1% low and 5% (45 cases); Young's modulus 18% low and 21% (29 cases); index 1% high and 3% (34 cases); dielectric constant κ 3% low and 37% (76 cases); Tauc gap 13% low and 23% (31 cases, and 1 with no value). Over amorphous materials of all sorts, they were 1% high and 2% for 50 bond lengths, and 1% high and 13% for 53 coordination numbers. No formation energy or thermal conductivity was compared.", "properties": {"density": {"bar": "met", "least_change_taken_as_resolved": "12%"}, "Young's modulus": {"bar": "missed, with an error in a change of 21% (23% among films), against a bar of 11% and 64% for predicting no change", "least_change_taken_as_resolved": "26%"}, "refractive index": {"bar": "missed, with an error in a change of 4.1% among films, against a bar of 3.5% and 19% for predicting no change", "least_change_taken_as_resolved": "7%"}, "dielectric constant κ": {"bar": "missed, with an error in a change of 37% (45% among films), against a bar of 15% and 90% for predicting no change", "least_change_taken_as_resolved": "57%"}, "mean bond length": {"bar": "missed, with an error in a change of 2.7% among films, against a bar of 2% and 22% for predicting no change", "least_change_taken_as_resolved": "4%"}, "mean coordination number": {"bar": "missed, with an error in a change of 13% (15% among films), against a bar of 10% and 69% for predicting no change", "least_change_taken_as_resolved": "17%"}}}, "atoms_in_the_cell": {"Ga": 14, "Hf": 8, "O": 56, "Zn": 19}, "density_g_per_cm3": 6.28, "youngs_modulus_gpa": 83.861, "mean_coordination": 4.634, "mean_bond_length_angstrom": 1.983, "formation_energy_ev_per_atom": -2.199, "static_dielectric_constant": 13.073, "refractive_index": 1.961, "bulk_modulus_gpa": 98.356, "shear_modulus_gpa": 30.879, "electronic_dielectric_constant": 3.723, "hse06_gap_between_levels_at_gamma_ev": 3.678, "failures": [], "structure_from_the_learned_potential": {"cubic_cell_side_angstrom": 10.77, "positions_angstrom": {"Ga": [[10.04, 1.594, 0.939], [1.818, 2.596, 10.073], [9.088, 9.063, 9.207], [7.696, 1.282, 2.228], [3.483, 5.895, 3.536], [10.749, 2.103, 4.773], [6.486, 5.032, 0.494], [4.694, 6.716, 9.016], [1.125, 7.277, 2.168], [0.933, 4.104, 2.141], [8.329, 3.113, 6.241], [7.469, 0.953, 10.076], [2.117, 3.118, 6.961], [1.322, 0.721, 2.869]], "Hf": [[8.482, 4.392, 3.369], [6.349, 5.404, 5.988], [2.188, 10.043, 10.71], [5.225, 8.859, 6.452], [5.171, 1.302, 7.152], [9.517, 6.624, 10.63], [0.46, 0.526, 7.396], [4.619, 0.804, 3.682]], "O": [[2.182, 8.351, 1.099], [3.784, 2.713, 7.68], [4.319, 7.378, 2.861], [4.172, 9.575, 0.066], [2.83, 6.763, 8.756], [4.626, 1.824, 5.271], [6.712, 4.579, 2.258], [2.848, 10.573, 3.28], [2.703, 4.789, 2.224], [1.619, 10.173, 8.806], [10.576, 0.461, 3.886], [1.132, 2.563, 3.214], [0.444, 3.084, 0.547], [4.704, 5.114, 4.68], [4.035, 10.411, 7.162], [1.08, 2.327, 8.431], [1.852, 6.771, 3.855], [8.477, 7.472, 1.304], [8.758, 7.3, 8.837], [0.578, 6.098, 0.8], [2.786, 4.155, 10.099], [6.592, 7.359, 6.114], [10.555, 5.193, 9.207], [8.03, 4.8, 7.037], [0.777, 0.328, 1.113], [3.399, 7.913, 6.039], [9.613, 1.573, 6.42], [10.601, 8.371, 2.919], [5.255, 6.436, 10.762], [5.372, 3.668, 10.59], [5.321, 8.284, 8.391], [7.063, 3.7, 4.808], [6.601, 10.375, 6.531], [1.423, 1.784, 5.932], [8.024, 6.113, 4.308], [5.741, 0.958, 9.171], [2.949, 1.275, 10.694], [9.582, 10.279, 7.982], [8.625, 8.962, 4.591], [5.123, 5.405, 7.698], [7.562, 9.912, 9.778], [8.209, 5.023, 10.633], [6.71, 0.855, 3.645], [10.433, 5.107, 3.048], [0.932, 9.82, 6.14], [4.463, 2.396, 2.439], [8.898, 0.166, 1.398], [6.531, 1.283, 0.845], [1.794, 4.769, 6.245], [10.306, 6.798, 6.147], [8.949, 2.655, 2.211], [9.657, 3.6, 4.953], [5.099, 9.644, 4.469], [9.076, 1.886, 10.03], [7.07, 2.143, 7.201], [10.397, 8.641, 10.456]], "Zn": [[4.821, 1.605, 0.107], [4.218, 7.866, 1.04], [9.768, 9.283, 1.407], [5.622, 9.714, 9.613], [7.137, 10.056, 4.608], [3.369, 8.683, 3.963], [2.426, 9.229, 7.212], [4.471, 3.983, 8.918], [8.629, 7.551, 3.154], [0.422, 5.646, 4.899], [9.604, 5.87, 7.655], [2.73, 6.277, 6.846], [8.555, 7.441, 5.811], [10.58, 9.41, 4.641], [1.618, 5.743, 9.888], [5.47, 3.646, 3.565], [8.155, 0.462, 7.178], [9.483, 3.726, 9.822], [3.871, 3.842, 1.089]]}}, "structure_relaxed_by_dft": {"cubic_cell_side_angstrom": 10.629, "positions_angstrom": {"Ga": [[9.848, 1.536, 0.811], [1.726, 2.617, 9.863], [8.999, 9.065, 9.127], [7.49, 1.283, 1.964], [3.549, 5.775, 3.428], [10.553, 2.027, 4.72], [6.371, 5.018, 0.615], [4.605, 6.747, 8.936], [1.184, 7.188, 2.124], [0.873, 4.086, 2.1], [8.274, 3.011, 6.385], [7.211, 1.461, 9.423], [2.015, 3.028, 6.784], [1.217, 0.68, 2.824]], "Hf": [[8.334, 4.206, 3.412], [6.493, 5.484, 5.869], [2.144, 9.927, 10.603], [5.101, 8.827, 6.373], [5.028, 1.31, 6.982], [9.356, 6.595, 10.555], [0.601, 0.298, 7.181], [4.431, 0.665, 3.561]], "O": [[2.262, 8.173, 0.994], [3.741, 2.837, 7.402], [4.389, 7.277, 2.878], [4.257, 9.735, 0.319], [2.731, 6.914, 8.628], [4.587, 1.914, 5.025], [6.493, 4.375, 2.37], [2.685, 10.283, 3.181], [2.695, 4.655, 2.206], [1.587, 9.925, 8.707], [10.356, 0.372, 3.875], [1.051, 2.517, 3.164], [0.387, 3.075, 0.516], [4.637, 5.053, 4.774], [3.882, 10.367, 6.913], [1.054, 2.186, 8.227], [1.916, 6.694, 3.803], [8.36, 7.405, 1.44], [8.544, 7.288, 8.778], [0.558, 5.978, 0.841], [2.707, 4.168, 9.892], [6.654, 7.439, 6.223], [10.423, 5.246, 9.103], [7.952, 4.746, 7.09], [0.684, 0.261, 1.075], [3.49, 7.643, 5.958], [9.493, 1.443, 6.449], [10.524, 8.224, 2.922], [5.263, 6.515, 0.033], [5.308, 3.772, 10.404], [5.171, 8.36, 8.352], [7.007, 3.497, 4.93], [6.455, 10.437, 6.268], [1.446, 1.609, 5.758], [7.776, 5.934, 4.328], [5.31, 1.018, 8.987], [2.772, 1.282, 10.543], [9.571, 9.623, 7.452], [8.54, 8.86, 4.613], [4.994, 5.475, 7.569], [7.532, 10.189, 9.159], [8.133, 4.971, 0.054], [6.47, 0.683, 3.29], [10.223, 5.037, 3.089], [1.222, 9.452, 5.995], [4.304, 2.17, 2.233], [8.692, 0.109, 1.244], [6.527, 1.599, 0.5], [1.752, 4.705, 6.12], [10.159, 6.856, 6.065], [8.83, 2.573, 2.202], [9.552, 3.546, 5.034], [4.981, 9.452, 4.361], [9.031, 1.934, 9.746], [7.075, 2.109, 7.563], [10.265, 8.583, 10.376]], "Zn": [[4.66, 1.297, 0.299], [4.32, 7.918, 1.12], [9.573, 9.153, 1.537], [5.618, 9.752, 9.532], [7.017, 9.873, 4.38], [3.192, 8.448, 4.051], [2.195, 8.407, 7.363], [4.426, 3.947, 8.764], [8.569, 7.36, 3.337], [0.439, 5.64, 4.886], [9.531, 5.841, 7.531], [3.326, 5.74, 6.416], [8.579, 7.956, 6.355], [10.534, 9.17, 4.639], [1.615, 5.8, 9.737], [5.313, 3.384, 3.766], [8.083, 0.241, 7.103], [9.415, 3.765, 9.755], [3.82, 3.706, 1.009]]}}, "run_times": ["melt and quench on the learned potential PET-MAD-S 1.6 (with VASP's single points, to correct its pressure), 6 runs (97 to 100 atoms): 1,987 to 3,114 s each on 16 vCPUs (AMD EPYC, Intel Xeon).", "r²SCAN+rVV10 relaxation in VASP, 6 runs (97 to 100 atoms): 851 to 3,587 s each on 16 vCPUs (AMD EPYC, Intel Xeon).", "r²SCAN response to a field in VASP, 4 runs (97 to 100 atoms): 908 to 1,948 s each on 16 vCPUs (AMD EPYC, Intel Xeon).", "r²SCAN+rVV10 force constants in VASP, 4 runs (97 to 100 atoms): 1,369 to 1,708 s each on 16 vCPUs (AMD EPYC, Intel Xeon).", "r²SCAN+rVV10 elastic constants in VASP, 6 runs (97 to 100 atoms): 2,129 to 3,684 s each on 16 vCPUs (AMD EPYC, Intel Xeon).", "HSE06 levels in VASP, 4 runs (97 to 100 atoms): 339 to 567 s each on 16 vCPUs (AMD EPYC).", "r²SCAN optical spectrum in VASP, 4 runs (97 to 100 atoms): 1,439 to 3,209 s each on 16 vCPUs (AMD EPYC, Intel Xeon)."]}